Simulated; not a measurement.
{"step": "Ir(CH2CHCH2)(CO)3* → Ir(CH2CHCH2)(CO)2* + CO*", "covered_by": "CO*, 9 in the cell, or 5.6 a nm²", "face": "Ir(111)", "about": "Part of a network of reactions for the thermal atomic layer deposition of Ir on itself. The slab was cut from the crystal at rev-vdW-DF2's lattice (a = 3.859 Å), and is 11.1 Å thick, with its lowest 67% of atoms held. In rev-vdW-DF2's tests of this slab with Cl, CO and an adatom, a finer k-mesh than the energies' moved an energy of adsorption by up to 0.02 eV (1.0%), a wider cell (where the site was the same) by 0.05 eV (2.3%), and more held layers by 0.06 eV (2.9%), where the percentages are of those energies' mean size.", "method": "Plane-wave PAW DFT in our DFT code. rev-vdW-DF2 made the structures and vibrations, from starts that learned potentials proposed, and r²SCAN+rVV10, optB88-vdW and RPBE are single points on those structures. optB88-vdW is close kin to rev-vdW-DF2, so their agreement shows little. RPBE has no dispersion, so it binds large fragments too weakly, to the slab and to each other. A star marks what is adsorbed. Energies are electronic, with no zero-point energy unless they say so. PET-MAD ran with D3 dispersion. The slab is Ir150, with its lowest 100 atoms held, in a cell of 1.61 nm² by 30 Å, with a dipole correction. Its k-mesh is 2×2 shifted for structures and 3×3 shifted for energies, which are extrapolated from a Gaussian smearing of 0.2 eV. Each energy had a search for lower electronic states. rev-vdW-DF2's also tested for a magnet, and the other methods have spin only where it found one. In a bond or a structure the slab's atoms are marked (s) and the layer's (l), and z is from the slab's highest atom under the layer alone. Atoms count as bonded within 1.22 times the sum of their covalent radii plus 0.1 Å, and hollows of different stacking aren't told apart. Wavenumbers are with the slab held still, so by the reduced mass the stretch of a bond to one of its atoms is too low, by up to about half where that atom is much the lighter. The layer is held still too, so the stretch of a heavy atom's bond to one of its light atoms can be several times too low. The layer's copies are spectators, and whatever the equation names is added to them. Every structure has that same count, which stay whole on the slab but are arranged anew, and its energy is taken against the layer alone, as its own search arranged it, which needn't be the lowest way. What is added can squeeze the spectators into the rest of a small cell, which can cost more than on a wide face at this coverage. Only a metal atom that is added, bare or in a complex, may bond to spectators, and not if one of its ligands is their like. Any other bond to one counts as another species, and so as another step. Whether such a layer would form, or last at a process's temperature, isn't tested here. Each reactant and product is at its lowest found, in a cell of its own with the whole layer. But Ir(CH2CHCH2)(CO)3* was sought by landing the free molecule, so a lower form may lie behind a barrier. A path may pass through such a form, and the values still count from the given one.", "the_layer_alone_in_rev-vdW-DF2": {"copies_by_their_bonds": {"C to 1 Ir": 9}}, "search": "The learned potential PET-MAD began 18 scans and 40 guesses with the bonds half made, tried tops in 64 further arrangements of the spectators, and refined the lowest. Another search began from a low pose of Ir(CH2CHCH2)(CO)3* that DFT had relaxed. DFT tried only the lowest few paths, and a lower one may exist. Moves between sites, of the spectators too, are taken to be faster than the step.", "known_errors": ["Against 15 barriers of small molecules on Ru, Rh, Ir and NiAl, derived from measurements (three are those of functionals that match molecular beams, one of them RPBE), the mean absolute error was 0.41 eV (46% of the mean size) in rev-vdW-DF2, 0.50 (55%) in r²SCAN+rVV10, 0.35 (39%) in optB88-vdW and 0.16 (18%) in RPBE. On average rev-vdW-DF2 put the 7 from the gas 0.56 eV (77%) too low, the 5 splittings on the surface 0.29 eV (31%) too low and the 3 recombinations 0.28 eV (22%) too high. In rev-vdW-DF2, 29 differences between them of over 0.2 eV (0.87 on average) were 58% off, and 86% had the right sign. So rev-vdW-DF2 missed our pass mark (0.2 eV and 25%, with differences under 50% off and 85% right in sign). RPBE met it. Trends between faces are barely tested. No measured case had a halogen, a precursor or a large ligand, or was on Mo or a silicide.", "In all 26 whole reactions that were checked against tabulated enthalpies (of metal halides, carbonyls and RuO₄), all four methods put the way from the gaseous precursor to the film too far uphill, by a mean 1.6 to 1.9 eV a molecule (47% to 57% of the mean size). Their spread doesn't show this error, and how it's shared among the steps is unknown.", "That check is of clean faces. Among spectators only two values were checked, water's binding among O on Ru and CO's barrier to burning among O on Rh (with 0.44 of a layer, against the measured 0.5), and the mean absolute error was 0.18 eV (20% of the mean size) in rev-vdW-DF2, 0.33 (37%) in r²SCAN+rVV10, 0.18 (21%) in optB88-vdW and 0.27 (30%) in RPBE. These are too few for a pass.", "A lower arrangement may exist. A fragment that is no step's reactant has seldom had such a start.", "Of 161 random states and tops on covered faces, a search twice as long from another seed found one lower by over 0.1 eV for 29 (18%), by 1.12 eV at most, and only a higher one for 25. It found one for 1 of the 2 that had none.", "In 14 random cases with no spin in the narrower cells, VASP's r²SCAN+rVV10 gave the saddles' heights over their two ends within 0.008 eV of this program's on average (1.0% of their mean size), and 0.04 eV at worst."], "outcome": "The top is a saddle that was converged on DFT's forces, with a negative curvature along its mode. DFT relaxations from its two sides gave the structures before and after it. Those could stop at 0.05 eV/Å, so either may be a shelf and no true minimum.", "top_above_the_reactants_eV": {"covered": {"rev-vdW-DF2": 0.04, "r²SCAN+rVV10": 0.01, "optB88-vdW": 0.02, "RPBE": 0.01, "range": "0.03 eV, of values near zero (0.03 eV without RPBE)"}, "clean": {"rev-vdW-DF2": 0.07, "r²SCAN+rVV10": 0.09, "optB88-vdW": 0.05, "RPBE": 0.0}}, "top_above_the_free_molecule_eV": {"covered": {"rev-vdW-DF2": -3.22, "r²SCAN+rVV10": -3.92, "optB88-vdW": -3.15, "RPBE": -0.47, "range": "3.45 eV, 128% of their mean size (0.77 eV without RPBE)", "signs": "agree"}, "clean": {"rev-vdW-DF2": -3.84, "r²SCAN+rVV10": -4.48, "optB88-vdW": -3.73, "RPBE": -1.8}}, "rise_of_the_top_from_the_clean_face_eV": {"rev-vdW-DF2": 0.62, "r²SCAN+rVV10": 0.57, "optB88-vdW": 0.59, "RPBE": 1.33, "range": "0.76 eV, 98% of their mean size (0.05 eV without RPBE)", "signs": "agree"}, "entrance": "PET-MAD pressed the molecule through the layer onto the slab and lifted it off in several ways, and DFT relaxed only the highest point of the lowest one or two, with the height of its centre held and springs that keep its bonds from stretching far, which can raise it. A point whose layer then moved by over 0.8 Å is passed over, so the easiest way in may be lower. It lay 2.0 Å from the slab, and at -0.68 eV against the free molecule in rev-vdW-DF2. So no clear barrier over the gas was seen, but the potential may hide one further in. The layer moved by up to 0.5 Å in that relaxation, so a point further in may lie higher.", "rates": {"about": "By transition-state theory, at kT/h over the highest in free energy of the top and the two sides, with no tunnelling, diffusion or count of equivalent paths. Where two fragments meet, a constant is per site, and is to be multiplied by both coverages. The adsorbate's atoms vibrate harmonically on a rigid slab, with imaginary modes and those under 50 cm⁻¹ raised to that, which understates the entropy of what is loosely bound. They leave out the layer's own vibrations and the entropy of its arrangements. The products apart have no energy here, so no rise to them is counted.", "°C": [200, 300, 400], "forward": {"rev-vdW-DF2_zero_point_change_to_the_top_eV": 0.0, "rev-vdW-DF2_prefactor_over_the_top_at_300_°C_per_s": "2.5e+12", "log10_rate_constant_per_s": {"rev-vdW-DF2": [12.0, 12.1, 12.2], "r²SCAN+rVV10": [12.3, 12.3, 12.3], "optB88-vdW": [12.2, 12.2, 12.3], "RPBE": [12.3, 12.3, 12.3], "range": [0.3, 0.2, 0.1], "range_without_RPBE": [0.3, 0.2, 0.1]}}, "from_the_gas": {"about": "Of an ideal gas that is trapped at every collision, and then either leaves or takes this step, on 15 sites a nm². It assumes a free way to where the path begins, which may be a ready hole in the layer, so the real chance may be orders of magnitude lower.", "collisions_per_site_and_s_at_10_Pa": [4500.0, 4100.0, 3800.0], "log10_chance_per_collision_if_the_way_in_is_free": {"rev-vdW-DF2": [0.0, 0.0, 0.0], "r²SCAN+rVV10": [0.0, 0.0, 0.0], "optB88-vdW": [0.0, 0.0, 0.0], "RPBE": [-3.5, -4.3, -4.7], "range": [3.5, 4.3, 4.7], "range_without_RPBE": [0.0, 0.0, 0.0]}}}, "in_rev-vdW-DF2": {"apart": {"Ir(CH2CHCH2)(CO)3*": "Ir to 3 Ir; C to 1 Ir (×2); C to 3 Ir"}, "along_the_path": {"before": {"eV_against_the_top_on_the_structures_mesh": -0.03, "parting_Ir1–C10_Å": 2.15, "bonded": "Ir to 3 Ir; C to 1 Ir (×2); C to 3 Ir"}, "top": {"eV_against_the_top_on_the_structures_mesh": 0.0, "parting_Ir1–C10_Å": 2.52, "bonded": "Ir to 3 Ir; C to 1 Ir (×2); C to 3 Ir"}, "after": {"eV_against_the_top_on_the_structures_mesh": -0.44, "parting_Ir1–C10_Å": 3.55, "bonded": "Ir to 3 Ir; C to 1 Ir (×2); C to 3 Ir"}}, "at_the_top": {"bonds_to_the_slab_Å": {"Ir1–Ir(s)": [2.66, 2.75, 2.92], "C10–Ir(s)": [1.87], "C12–Ir(s)": [2.04], "C14–Ir(s)": [2.05, 2.08, 2.08]}, "own_bonds_Å": {"Ir1–C2": 2.24, "Ir1–C5": 2.17, "C2–C5": 1.41, "Ir1–C7": 2.17, "C5–C7": 1.43, "C10–O11": 1.17, "Ir1–C12": 1.95, "C12–O13": 1.19, "Ir1–O15": 2.33, "C14–O15": 1.25}, "bader_charge_e": -0.34, "bader_charges_e": {"Ir1": 0.54, "C2": -0.09, "C5": -0.05, "C7": -0.09, "C10": 0.89, "O11": -1.09, "C12": 0.8, "O13": -1.1, "C14": 0.53, "O15": -1.06}, "work_function_eV": {"the_layer_alone": 6.1, "with_it": 5.64}, "wavenumbers_cm-1": "54i 51 70 76 83 122 123 145 153 201 245 252 311 325 365 384 395 422 448 457 477 484 504 532 583 794 818 913 962 986 1000 1018 1205 1223 1392 1437 1454 1486 1736 1902 3029 3046 3081 3119 3142", "to_the_nearest_spectators_Å": ["H9–O(l) 2.59", "O13–O(l) 3.14", "C14–C(l) 3.14"], "structure_Å": "Ir1 0.00 0.00 2.14; C2 -0.34 0.47 4.30; H3 0.10 1.40 4.69; H4 -1.42 0.37 4.40; C5 0.49 -0.66 4.15; H6 1.56 -0.56 4.35; C7 0.02 -1.77 3.39; H8 0.74 -2.55 3.12; H9 -1.01 -2.12 3.50; C10 -0.23 2.50 1.92; O11 -0.28 3.14 2.89; C12 -1.92 -0.28 1.93; O13 -2.89 -0.41 2.62; C14 2.52 0.46 1.10; O15 2.27 0.49 2.32; Ir(s) 1.15 -0.36 -0.23; Ir(s) -0.21 2.08 0.09; Ir(s) -1.59 -0.34 -0.08; Ir(s) 3.91 -0.34 -0.18; Ir(s) 2.54 2.07 -0.22; O(l) -1.74 -4.53 2.94; O(l) -5.12 1.78 2.94; C(l) 5.27 1.81 1.80"}}, "notes": ["On the clean face, the Ir–O distance is already 2.39 Å in the minimum before the saddle, which is past what counts as a bond. ", "Past the top further bonds part, to give Ir(CH2CHCH2)(CO)* + 2 CO*, so the path doesn't end at the equation's products."], "doubts": ["Some of these results are doubtful; see the notes after them."], "notes_on_the_results": {"doubts": ["Ir(CH2CHCH2)(CO)3* has a ligand that touches its Ir only by another atom than the usual C, which is 2.78 Å away.", "Ir(CH2CHCH2)(CO)3* is 0.66 eV higher in rev-vdW-DF2 in the lowest pose found with no bond past the usual limit.", "In rev-vdW-DF2 1 of 5 starts of Ir(CH2CHCH2)(CO)3* didn't stay as they were. The lowest of those became Ir(CH2CHCH2)(CO)2* + CO*, 0.37 eV above the given state, which may be short-lived.", "Ir(CH2CHCH2)(CO)3* on the clean face has a ligand that touches its Ir only by another atom than the usual C, which is 2.81 Å away.", "Ir(CH2CHCH2)(CO)3* on the clean face is 0.35 eV higher in rev-vdW-DF2 in the lowest pose found with no bond past the usual limit.", "In rev-vdW-DF2 2 of 6 starts of Ir(CH2CHCH2)(CO)3* on the clean face didn't stay as they were. The lowest of those became Ir(CH2CHCH2)(CO)2* + CO*, 0.31 eV below the given state, which may be short-lived.", "On PET-MAD 58 of 112 starts of Ir(CH2CHCH2)(CO)3* on the clean face broke up, so it may split as it lands. Its state is only the lowest that stayed whole."]}, "run_times": ["a search for a fragment's layers with the learned potential PET-MAD (212 atoms): 5,103 s on 16 vCPUs (AMD EPYC).", "anneals by molecular dynamics, and relaxations with a learned potential, and not DFT (168 atoms): 141 s on one shared H100.", "relaxations with a learned potential, and not DFT (168 atoms): 1 s on one shared H100.", "rev-vdW-DF2 relaxation of a slab in our DFT code, 4 runs (168 atoms): 200 to 463 s each on 16 vCPUs (AMD EPYC, Intel Xeon).", "a run of our DFT code that needed more memory, 3 runs (168 to 183 atoms): 261 to 694 s each on 16 vCPUs (AMD EPYC, Intel Xeon).", "rev-vdW-DF2 single point on a slab in our DFT code, with a search for lower electronic states, 3 runs (168 to 183 atoms): 722 to 1,028 s each on 32 vCPUs (AMD EPYC, Intel Xeon).", "a search for a fragment's poses with the learned potential PET-MAD (165 atoms): 4,742 s on 16 vCPUs (AMD EPYC).", "a search for a step's saddles with the learned potential PET-MAD, 3 runs (165 to 183 atoms): 2,428 to 5,224 s each on 16 vCPUs (AMD EPYC, Intel Xeon).", "a search for a fragment's poses among spectators with the learned potential PET-MAD (183 atoms): 4,087 s on 16 vCPUs (Intel Xeon).", "rev-vdW-DF2 search for a saddle and its ends in our DFT code, with the learned potential PET-MAD choosing the steps, 4 runs (183 atoms): 1,054 to 10,944 s each on 16 vCPUs (AMD EPYC, Intel Xeon).", "r²SCAN+rVV10 single point on a slab in our DFT code, with a search for lower electronic states, 2 runs (168 to 183 atoms): 634 to 980 s each on 16 vCPUs (AMD EPYC, Intel Xeon).", "optB88-vdW single point on a slab in our DFT code, with a search for lower electronic states, 2 runs (168 to 183 atoms): 263 to 270 s each on 16 vCPUs (AMD EPYC).", "RPBE single point on a slab in our DFT code, with a search for lower electronic states, 2 runs (168 to 183 atoms): 236 to 250 s each on 16 vCPUs (AMD EPYC, Intel Xeon).", "rev-vdW-DF2 single point on a slab in our DFT code, with a search for lower electronic states (168 atoms): 275 s on 16 vCPUs (Intel Xeon).", "rev-vdW-DF2 force constants of an adsorbate by finite differences in our DFT code, 3 runs (183 atoms): 1,707 to 1,801 s each on 16 vCPUs (AMD EPYC)."]}